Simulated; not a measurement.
{"formula": "K3Tl(SO4)2", "space_group": "P-3m1", "property": "electric field gradients and quadrupole couplings", "method": {"name": "r²SCAN", "program": "dft", "known_error": "In our tests on 74 crystals, 83 quadrupole couplings of various elements lay typically 10% from the measured ones, and within 25% four times in five, though small ones can be far off."}, "notes": ["The gradients are for atoms at rest. Vzz is the tensor's principal value of largest size. A coupling is the size of eQVzz/h, for the isotope's tabulated quadrupole moment Q (Stone, IAEA, INDC(NDS)-0833, 2021). A site's number counts its element's sites in the structure's order.", "Spin–orbit coupling is left out, which can move the gradients at and beside Tl. In our tests it moved some heavy elements' by next to nothing, and Bi's in Bi₂Se₃ by over half.", "We haven't compared a gradient at Tl with measurement, so the known error doesn't cover it.", "The remaining notes are on the crystal's structure and ground state.", "The gap in r²SCAN is typically 20 to 30% too narrow, by our tests.", "With spin–orbit coupling a gap in r²SCAN is usually too narrow, so it needn't be nearer the real one than the gap without."], "values": {"sites": {"K1": {"Vzz_1e21_V_per_m2": -1.4, "asymmetry": 0.0, "Vzz_axis": "along c", "isotope": "39K", "quadrupole_coupling_size_MHz": 2.04, "highest_NQR_line_MHz": 1.02}, "K2": {"Vzz_1e21_V_per_m2": 1.23, "asymmetry": 0.0, "Vzz_axis": "along c (towards a neighbouring O)", "isotope": "39K", "quadrupole_coupling_size_MHz": 1.8, "highest_NQR_line_MHz": 0.898}, "Tl": {"Vzz_1e21_V_per_m2": -6.77, "asymmetry": 0.0}, "S": {"Vzz_1e21_V_per_m2": -1.02, "asymmetry": 0.0, "isotope": "33S", "quadrupole_coupling_size_MHz": 1.71, "highest_NQR_line_MHz": 0.856}, "O1": {"Vzz_1e21_V_per_m2": 13.2, "asymmetry": 0.0, "isotope": "17O", "quadrupole_coupling_size_MHz": 8.14, "highest_NQR_line_MHz": 2.44}, "O2": {"Vzz_1e21_V_per_m2": 13.4, "asymmetry": 0.03, "isotope": "17O", "quadrupole_coupling_size_MHz": 8.32, "highest_NQR_line_MHz": 2.5}}}, "structure": {"cell": {"a": 5.762, "c": 8.343}, "sites": [["K", "1a", 0, 0, 0], ["K", "2d", "1/3", "2/3", 0.2786], ["Tl", "1b", 0, 0, 0.5], ["S", "2d", "1/3", "2/3", 0.7988], ["O", "2d", "1/3", "2/3", 0.9746], ["O", "6i", 0.1929, 0.8071, 0.7375]], "relaxed_in": "r²SCAN", "starting_structure": "a calculated one, made by putting other elements into a structure from the Materials Project or the Crystallography Open Database and relaxing it with the learned potential PET-OMat"}, "ground_state": {"method": "r²SCAN", "program": "dft", "energy_above_hull_meV_per_atom": 47, "magnetic_order": "none"}, "run_times": {"this_property": ["r²SCAN single point with electric field gradients (14 atoms, 240 k-points): 13 s on 4 vCPUs (Intel Xeon)."]}}